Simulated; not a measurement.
{"formula": "Ta3B2P", "space_group": "P6_3/mmc", "property": "plasma frequency and Fermi velocity", "method": {"name": "r²SCAN", "program": "The DFT code and BoltzTraP2 26.3.1", "known_error": "In our tests on 28 metals, its plasma frequencies missed the measured ones by 13% in the median and were mostly too high, most of all in the magnets Fe and FeSn, at 1.7 and 2.6 times the measured."}, "notes": ["BoltzTraP2 interpolated the bands from 1680 irreducible k-points. The sums over the Fermi surface are at 300 K, without spin–orbit coupling. The plasma frequency is Drude's, unscreened. All electrons are taken to have one mean free path λ, which isn't calculated. Correlations that make electrons heavier are left out."], "structure": {"cell": {"a": 3.317, "c": 16.78}, "sites": [["Ta", "2a", 0, 0, 0], ["Ta", "4f", "1/3", "2/3", 0.1486], ["B", "4f", "1/3", "2/3", 0.5777], ["P", "2b", 0, 0, 0.25]], "relaxed_in": "r²SCAN", "starting_structure": "a calculated one from the Open Quantum Materials Database"}, "values": {"plasma_frequency_eV": 2.68, "rms_fermi_velocity_1e5_m_per_s": 4.41, "resistivity_times_mean_free_path_1e-16_ohm_m2": 32.0, "lowest_plasma_frequency_eV": 2.25, "highest_plasma_frequency_eV": 3.38, "resistivity_times_mean_free_path_along_best_axis_1e-16_ohm_m2": 21.4, "resistivity_times_mean_free_path_along_worst_axis_1e-16_ohm_m2": 42.4}, "ground_state": {"method": "r²SCAN", "program": "dft", "energy_above_hull_meV_per_atom": 80, "magnetic_order": "none"}, "notes_on_the_results": {"notes": ["The plasma frequency is 2.25 eV in the ab plane and 3.38 along c, with a root mean square of 2.68. On their own k-mesh, these sums have 0.19 states per eV and atom at the Fermi level.", "The resistivity times λ is 42.4 × 10⁻¹⁶ Ω m² in the ab plane and 21.4 along c, with a harmonic mean of 32.0."]}, "run_times": {"this_property": ["r²SCAN single point with band energies (12 atoms, 432 k-points, bands at 48 k-points): 6 s on 4 vCPUs (AMD EPYC).", "r²SCAN single point with band energies, 9 runs (12 atoms, 432 k-points): from 6 s (bands at 132 k-points) to 17 s (bands at 735 k-points) on 16 vCPUs (AMD EPYC), summing to 1.9 min.", "BoltzTraP2, band interpolation and Boltzmann transport, 5 runs (12 atoms): from 4 s (8 bands, 48 irreducible k-points) to 25 s (9 bands, 1,680 irreducible k-points) on 4 vCPUs (Intel Xeon), summing to 50 s.", "Together these used 34 vCPU-minutes."]}}